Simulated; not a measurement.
{"formula": "KNaTiBr6", "space_group": "P312", "property": "relaxed structure and formation energy", "method": {"name": "r²SCAN+rVV10", "program": "dft"}, "notes": ["A learned potential took the relaxation's first steps, and DFT finished it. No distortion of lower symmetry was looked for, except any that an order of spins or orbitals brings, so the crystal may be unstable against one.", "The hull is built from a list of measured and predicted phases of these elements, in the same method. Most of those were relaxed by a learned potential and then loosely by DFT, which in a few left the potential's cell as it was.", "In our tests the cohesive energies of 22 transition metals missed by 0.4 eV per atom on average, and a compound carries its elements' errors in proportion.", "Our list of phases has no other structure of this formula, so none was compared.", "The gap of a halide in r²SCAN+rVV10 is typically 25 to 35% too narrow, by our tests."], "values": {"formation_energy_eV_per_atom": -1.555, "energy_above_hull_meV_per_atom": 50, "cohesive_energy_eV_per_atom": 3.32, "band_gap_eV": 1.95, "gap_is_direct": false, "least_direct_gap_eV": 1.99, "density_g_per_cm3": 3.36, "volume_Å3_per_atom": 32.41, "magnetic_order": "none", "dimensions_of_bonding": 3, "is_polar": false, "nearest_neighbours_Å": {"Ti–Br": 2.52, "Na–Br": 2.89, "K–Br": 3.22}, "neighbours": {"K": "6 Br at 3.22 Å [KBr₆ octahedron, angles 83 to 96°]", "Na": "6 Br at 2.89 Å [NaBr₆ octahedron, angles 74 to 96°]", "Ti": "6 Br at 2.52 Å [TiBr₆ octahedron, angles 88 to 94°]", "Br": "1 Ti at 2.52 Å, 1 Na at 2.89 Å and 1 K at 3.22 Å"}, "lowest_mixture_of_other_formulas": [{"formula": "K2TiBr6", "space_group": "P2_1/c", "share_of_atoms": 0.5, "formation_energy_eV_per_atom": -1.669, "structure_is_from": "Alexandria"}, {"formula": "TiBr4", "space_group": "C2/c", "share_of_atoms": 0.278, "formation_energy_eV_per_atom": -1.336, "structure_is_by_analogy": true}, {"formula": "NaBr", "space_group": "Fm-3m", "share_of_atoms": 0.222, "formation_energy_eV_per_atom": -1.8, "structure_is_from": "the Materials Project"}], "energy_above_that_mixture_meV_per_atom": 50}, "structure": {"cell": {"a": 7.142, "c": 6.602}, "sites": [["K", "1a", 0, 0, 0], ["Na", "1d", "1/3", "2/3", 0.5], ["Ti", "1f", "2/3", "1/3", 0.5], ["Br", "6l", 0.3889, 0.0398, 0.7229]], "relaxed_in": "r²SCAN+rVV10", "before_relaxation": {"source": "a calculated one from the Alexandria database", "space_group": "P312", "cell": {"a": 7.3, "c": 6.961}, "sites": [["K", "1a", 0, 0, 0], ["Na", "1d", "1/3", "2/3", 0.5], ["Ti", "1f", "2/3", "1/3", 0.5], ["Br", "6l", 0.3915, 0.0446, 0.7124]]}}, "notes_on_the_results": {"notes": ["Through its 6 Br, Na shares edges with 3 Ti. Through its 6 Br, Ti shares edges with 3 Na. That count leaves out K.", "The formation energy is relative to bcc K, bcc Na, ω-Ti (lower in r²SCAN+rVV10 than its usual form) and solid Br₂.", "The TiBr₄ in the mixture lies 3 meV per atom below a measured form, which is in space group Pa-3 (COD 1535632).", "No moments survive from a start with parallel spins.", "The band gap is indirect, from a point near k = (0.22, 0.11, 0) to Γ. At their nearest, the two edges' k-points lie 0.30 Å⁻¹ apart. The least direct gap lies at a point near k = (0.17, 0, 0). Here k is in the reciprocal axes of the conventional cell."], "on_the_method": {"known_error": "On compounds with a large volume per atom in our tests, it missed measured formation enthalpies by 0.06 eV per atom and volumes by 1.7% on average. Its competing phases and elements may have used any of our builds. Put on one zero, their energies agreed within 0.13 meV per atom in nine of ten, but about one magnetic run in fifty ended in another state."}}, "run_times": {"relaxation_and_ground_state": ["The learned potential PET-MAD, first guess at the structure, which DFT may not use (9 atoms): 11 s on 4 vCPUs (AMD EPYC).", "r²SCAN+rVV10 single point, 2 runs (9 atoms): 21 s (4×4×4 k-mesh, spin-polarised) and 26 s (150 k-points) on 4 vCPUs (Intel Xeon).", "r²SCAN+rVV10 relaxation (9 atoms, 4×4×4 k-mesh, 6 steps): 27 s on 4 vCPUs (Intel Xeon).", "r²SCAN+rVV10 single point with band energies, 2 runs (9 atoms, 4×4×4 k-mesh): 21 s (bands at 27 k-points) and 27 s (bands at 49 k-points) on 4 vCPUs (Intel Xeon).", "Together these used 8.9 vCPU-minutes."]}}